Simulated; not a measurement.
{"formula": "C22H24Cd2N10O12S2", "space_group": "P-1", "property": "electric field gradients and quadrupole couplings", "method": {"name": "r²SCAN+rVV10", "program": "dft", "known_error": "In our tests on 74 crystals, 83 quadrupole couplings of various elements lay typically 10% from the measured ones, and within 25% four times in five, though small ones can be far off."}, "notes": ["The gradients are for atoms at rest. Vzz is the tensor's principal value of largest size. A coupling is the size of eQVzz/h, for the isotope's tabulated quadrupole moment Q (Stone, IAEA, INDC(NDS)-0833, 2021). A site's number counts its element's sites in the structure's order.", "Our tests had no ²H, and no ¹⁴N in a molecule. Where water or a CH₃, NH₃ or NH₄ group turns, a measured coupling is an average, and can be far smaller.", "The remaining notes are on the crystal's structure and ground state.", "The gap in r²SCAN+rVV10 is typically 20 to 30% too narrow, by our tests."], "caution": "Some of these results are doubtful; see the notes after them.", "structure": {"cell": {"a": 8.754, "b": 9.49, "c": 9.756, "alpha": 74.52, "beta": 79.7, "gamma": 76.89}, "sites": [["Cd", "2i", 0.0638, 0.1218, 0.1173], ["C", "2i", 0.1622, 0.5868, 0.5465], ["C", "2i", 0.19, 0.0533, 0.428], ["C", "2i", 0.2149, 0.4081, 0.1599], ["C", "2i", 0.2453, 0.2771, 0.2856], ["C", "2i", 0.2827, 0.0534, 0.5288], ["C", "2i", 0.3024, 0.63, 0.4584], ["C", "2i", 0.3438, 0.2834, 0.3805], ["C", "2i", 0.3615, 0.171, 0.5041], ["C", "2i", 0.3567, 0.3054, 0.9112], ["C", "2i", 0.4121, 0.9032, 0.0807], ["C", "2i", 0.4283, 0.1443, 0.9634], ["O", "2i", 0.0653, 0.2859, 0.7361], ["O", "2i", 0.0755, 0.8722, 0.2727], ["O", "2i", 0.0984, 0.0627, 0.8751], ["O", "2i", 0.1709, 0.7454, 1.0052], ["O", "2i", 0.1892, 0.7679, 0.7763], ["O", "2i", 0.3925, 0.656, 0.8904], ["N", "2i", 0.0296, 0.1624, 0.778], ["N", "2i", 0.1704, 0.1628, 0.3092], ["N", "2i", 0.2539, 0.7218, 0.8911], ["N", "2i", 0.3423, 0.0456, 0.0443], ["N", "2i", 0.4155, 0.6624, 0.3875], ["H", "2i", 0.0601, 0.6392, 0.4888], ["H", "2i", 0.1122, 0.4887, 0.1913], ["H", "2i", 0.1298, 0.9618, 0.4408], ["H", "2i", 0.1468, 0.6225, 0.6465], ["H", "2i", 0.174, 0.4661, 0.5705], ["H", "2i", 0.2935, 0.9616, 0.6225], ["H", "2i", 0.3147, 0.4659, 0.1293], ["H", "2i", 0.3403, 0.825, 0.1465], ["H", "2i", 0.3382, 0.3245, 0.7993], ["H", "2i", 0.4065, 0.375, 0.3565], ["H", "2i", 0.4375, 0.1759, 0.5783], ["H", "2i", 0.4391, 0.3755, 0.9129], ["S", "2i", 0.1668, 0.3769, 0.9986]], "relaxed_in": "r²SCAN+rVV10", "starting_structure": "a measured one from the Crystallography Open Database"}, "values": {"sites": {"Cd": {"Vzz_1e21_V_per_m2": -4.62, "asymmetry": 0.04}, "C1": {"Vzz_1e21_V_per_m2": 2.11, "asymmetry": 0.06}, "C2": {"Vzz_1e21_V_per_m2": 3.09, "asymmetry": 0.88}, "C3": {"Vzz_1e21_V_per_m2": 2.65, "asymmetry": 0.4}, "C4": {"Vzz_1e21_V_per_m2": 2.63, "asymmetry": 0.64}, "C5": {"Vzz_1e21_V_per_m2": 3.14, "asymmetry": 0.04}, "C6": {"Vzz_1e21_V_per_m2": -4.02, "asymmetry": 0.03}, "C7": {"Vzz_1e21_V_per_m2": 2.94, "asymmetry": 0.18}, "C8": {"Vzz_1e21_V_per_m2": 4.19, "asymmetry": 0.04}, "C9": {"Vzz_1e21_V_per_m2": 2.6, "asymmetry": 0.48}, "C10": {"Vzz_1e21_V_per_m2": 3.04, "asymmetry": 0.88}, "C11": {"Vzz_1e21_V_per_m2": 2.67, "asymmetry": 0.62}, "O1": {"Vzz_1e21_V_per_m2": -21.0, "asymmetry": 0.95, "isotope": "17O", "quadrupole_coupling_size_MHz": 13.0, "highest_NQR_line_MHz": 3.47}, "O2": {"Vzz_1e21_V_per_m2": 21.3, "asymmetry": 0.69, "isotope": "17O", "quadrupole_coupling_size_MHz": 13.2, "highest_NQR_line_MHz": 3.67}, "O3": {"Vzz_1e21_V_per_m2": 21.7, "asymmetry": 0.63, "isotope": "17O", "quadrupole_coupling_size_MHz": 13.5, "highest_NQR_line_MHz": 3.78}, "O4": {"Vzz_1e21_V_per_m2": 21.4, "asymmetry": 0.71, "isotope": "17O", "quadrupole_coupling_size_MHz": 13.2, "highest_NQR_line_MHz": 3.68}, "O5": {"Vzz_1e21_V_per_m2": 21.8, "asymmetry": 0.61, "isotope": "17O", "quadrupole_coupling_size_MHz": 13.5, "highest_NQR_line_MHz": 3.82}, "O6": {"Vzz_1e21_V_per_m2": -21.2, "asymmetry": 0.97, "isotope": "17O", "quadrupole_coupling_size_MHz": 13.1, "highest_NQR_line_MHz": 3.49}, "N1": {"Vzz_1e21_V_per_m2": 0.51, "asymmetry": 0.61, "Vzz_axis": "at 80° to its shortest bond (to O)", "isotope": "14N", "quadrupole_coupling_size_MHz": 0.251, "highest_NQR_line_MHz": 0.226}, "N2": {"Vzz_1e21_V_per_m2": -7.19, "asymmetry": 0.11, "Vzz_axis": "at 59° to its shortest bond (to C)", "isotope": "14N", "quadrupole_coupling_size_MHz": 3.55, "highest_NQR_line_MHz": 2.76}, "N3": {"Vzz_1e21_V_per_m2": 0.46, "asymmetry": 0.48, "Vzz_axis": "at 82° to its shortest bond (to O)", "isotope": "14N", "quadrupole_coupling_size_MHz": 0.228, "highest_NQR_line_MHz": 0.198}, "N4": {"Vzz_1e21_V_per_m2": -8.33, "asymmetry": 0.38, "Vzz_axis": "at 59° to its shortest bond (to C)", "isotope": "14N", "quadrupole_coupling_size_MHz": 4.12, "highest_NQR_line_MHz": 3.47}, "N5": {"Vzz_1e21_V_per_m2": -7.6, "asymmetry": 0.06, "Vzz_axis": "towards a neighbouring C", "isotope": "14N", "quadrupole_coupling_size_MHz": 3.76, "highest_NQR_line_MHz": 2.87}, "H1": {"Vzz_1e21_V_per_m2": 2.72, "asymmetry": 0.04, "isotope": "2H", "quadrupole_coupling_size_MHz": 0.188, "highest_NQR_line_MHz": 0.143}, "H2": {"Vzz_1e21_V_per_m2": 2.63, "asymmetry": 0.05, "isotope": "2H", "quadrupole_coupling_size_MHz": 0.182, "highest_NQR_line_MHz": 0.139}, "H3": {"Vzz_1e21_V_per_m2": 2.8, "asymmetry": 0.07, "isotope": "2H", "quadrupole_coupling_size_MHz": 0.193, "highest_NQR_line_MHz": 0.148}, "H4": {"Vzz_1e21_V_per_m2": 2.68, "asymmetry": 0.03, "isotope": "2H", "quadrupole_coupling_size_MHz": 0.185, "highest_NQR_line_MHz": 0.14}, "H5": {"Vzz_1e21_V_per_m2": 2.74, "asymmetry": 0.03, "isotope": "2H", "quadrupole_coupling_size_MHz": 0.19, "highest_NQR_line_MHz": 0.144}, "H6": {"Vzz_1e21_V_per_m2": 2.8, "asymmetry": 0.05, "isotope": "2H", "quadrupole_coupling_size_MHz": 0.193, "highest_NQR_line_MHz": 0.148}, "H7": {"Vzz_1e21_V_per_m2": 2.69, "asymmetry": 0.07, "isotope": "2H", "quadrupole_coupling_size_MHz": 0.186, "highest_NQR_line_MHz": 0.142}, "H8": {"Vzz_1e21_V_per_m2": 2.73, "asymmetry": 0.1, "isotope": "2H", "quadrupole_coupling_size_MHz": 0.188, "highest_NQR_line_MHz": 0.146}, "H9": {"Vzz_1e21_V_per_m2": 2.69, "asymmetry": 0.07, "isotope": "2H", "quadrupole_coupling_size_MHz": 0.186, "highest_NQR_line_MHz": 0.142}, "H10": {"Vzz_1e21_V_per_m2": 2.82, "asymmetry": 0.07, "isotope": "2H", "quadrupole_coupling_size_MHz": 0.195, "highest_NQR_line_MHz": 0.15}, "H11": {"Vzz_1e21_V_per_m2": 2.78, "asymmetry": 0.03, "isotope": "2H", "quadrupole_coupling_size_MHz": 0.192, "highest_NQR_line_MHz": 0.145}, "H12": {"Vzz_1e21_V_per_m2": 2.67, "asymmetry": 0.07, "isotope": "2H", "quadrupole_coupling_size_MHz": 0.184, "highest_NQR_line_MHz": 0.141}, "S": {"Vzz_1e21_V_per_m2": -21.9, "asymmetry": 0.77, "isotope": "33S", "quadrupole_coupling_size_MHz": 36.8, "highest_NQR_line_MHz": 20.1}}}, "ground_state": {"method": "r²SCAN+rVV10", "program": "dft", "energy_above_hull_meV_per_atom": 447, "magnetic_order": "none"}, "notes_on_the_results": {"notes": ["By Löwdin's projections, N2's p orbital along the axis of Vzz holds 1.59 electrons, and the two across it 1.19 each on average; N4's p orbital along the axis of Vzz holds 1.60 electrons, and the two across it 1.16 each on average; N5's p orbital along the axis of Vzz holds 1.50 electrons, and the two across it 1.14 each on average. These counts move charge from anions to cations, so they compare only between sites with like neighbours, and to about 0.03 electron. In our tests such counts followed large changes of a gradient, but not always those of about 10%.", "Where the asymmetry is near 1, Vzz's sign and axis say little.", "The remaining notes are on the crystal's structure and ground state.", "Its volume ends 6% smaller than in the measured structure from which it began. The calculation leaves out thermal and zero-point expansion."]}, "run_times": {"this_property": ["r²SCAN+rVV10 single point with electric field gradients (72 atoms, 60 k-points): 38 s on 16 vCPUs (AMD EPYC).", "r²SCAN+rVV10 single point (72 atoms, 60 k-points): 71 s on 16 vCPUs (AMD EPYC).", "Together these used 29 vCPU-minutes."]}}